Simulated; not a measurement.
{"formula": "Nb3Si", "space_group": "I-4", "property": "electric field gradients and quadrupole couplings", "method": {"name": "r²SCAN", "program": "dft", "known_error": "In our tests on 74 crystals, 83 quadrupole couplings of various elements lay typically 10% from the measured ones, and within 25% four times in five, though small ones can be far off."}, "notes": ["The gradients are for atoms at rest. Vzz is the tensor's principal value of largest size. A coupling is the size of eQVzz/h, for the isotope's tabulated quadrupole moment Q (Stone, IAEA, INDC(NDS)-0833, 2021). A site's number counts its element's sites in the structure's order."], "caution": "Some of these results are doubtful; see the notes after them.", "structure": {"cell": {"a": 10.294, "c": 5.145}, "sites": [["Nb", "8g", 0.0142, 0.1428, 0.2359], ["Nb", "8g", 0.0823, 0.5968, 0.0125], ["Nb", "8g", 0.1924, 0.7166, 0.4962], ["Si", "8g", 0.0264, 0.2086, 0.7324]], "relaxed_in": "r²SCAN", "starting_structure": "a calculated one from the Materials Project"}, "values": {"sites": {"Nb1": {"Vzz_1e21_V_per_m2": -7.7, "asymmetry": 0.67, "Vzz_axis": "at 57° to its shortest bond (to Si)", "isotope": "93Nb", "quadrupole_coupling_size_MHz": 59.6, "highest_NQR_line_MHz": 9.56}, "Nb2": {"Vzz_1e21_V_per_m2": 7.44, "asymmetry": 0.48, "Vzz_axis": "at 90° to its shortest bond (to Si)", "isotope": "93Nb", "quadrupole_coupling_size_MHz": 57.5, "highest_NQR_line_MHz": 9.41}, "Nb3": {"Vzz_1e21_V_per_m2": 3.79, "asymmetry": 0.75, "Vzz_axis": "at 90° to its shortest bond (to Si)", "isotope": "93Nb", "quadrupole_coupling_size_MHz": 29.3, "highest_NQR_line_MHz": 4.65}, "Si": {"Vzz_1e21_V_per_m2": 2.31, "asymmetry": 0.27}}}, "ground_state": {"method": "r²SCAN", "program": "dft", "energy_above_hull_meV_per_atom": 47, "magnetic_order": "none"}, "notes_on_the_results": {"notes": ["By Löwdin's projections, Nb1's d orbitals hold 4.35 electrons, and dxy + dx²−y² − (dxz + dyz)/2 − dz² is −0.10, with z along the axis of Vzz; Nb2's d orbitals hold 4.30 electrons, and dxy + dx²−y² − (dxz + dyz)/2 − dz² is −0.10, with z along the axis of Vzz; Nb3's d orbitals hold 4.28 electrons, and dxy + dx²−y² − (dxz + dyz)/2 − dz² is +0.08, with z along the axis of Vzz. These counts move charge from anions to cations, so they compare only between sites with like neighbours, and to about 0.03 electron. A positive imbalance makes Vzz more positive, but uneven p orbitals, which aren't counted, often outweigh it.", "At Si, a coarser mesh of k-points may change the gradient by up to a quarter, or by 0.04 × 10²¹ V/m² where it is small.", "The remaining notes are on the crystal's structure and ground state.", "Another structure of this formula, a measured one (COD 2106741) in space group P4_2/n, lies 36 meV per atom below the crystal."]}, "run_times": {"this_property": ["r²SCAN single point with electric field gradients, 2 runs (16 atoms): 9 s (320 k-points) and 20 s (1,029 k-points) on 16 vCPUs (AMD EPYC).", "r²SCAN single point (16 atoms, 320 k-points): 16 s on 16 vCPUs (AMD EPYC).", "Together these used 12 vCPU-minutes."]}}